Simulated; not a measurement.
{"formula": "Ca2Pt6AsP", "space_group": "Pmmn", "property": "Bader charges", "method": {"name": "r²SCAN, with Bader's analysis of the density", "program": "our DFT code", "known_error": "In our tests on over 100 crystals, our DFT code's and VASP's mean charges of an element differed by 0.01 e in the median, and by about 0.3 e at most, in perchlorates, where our DFT code's match a calculation with all the electrons."}, "notes": ["Sites are numbered by element in the order of the structure's list, and are given only where an element's atoms differ by 0.05 e or more.", "A Bader charge is not an oxidation state: in a salt it's usually smaller, and in an alloy it also counts how the atoms share the space.", "Our own script averages the atoms' charges, and gives any maximum of the density on a bond between two like atoms of a non-metal or metalloid to those atoms.", "Electrons between the atoms, as in an electride, count as an atom's unless the density has a maximum there.", "The values leave out spin–orbit coupling."], "structure": {"origin_choice": 2, "cell": {"a": 5.556, "b": 8.403, "c": 8.158}, "sites": [["Ca", "4e", 0.25, 0.5083, 0.2269], ["Pt", "4e", 0.25, 0.0003, 0.6232], ["Pt", "4f", 0.0008, 0.25, 0.4966], ["Pt", "4f", 0.5028, 0.25, 0.0219], ["As", "2a", 0.25, 0.25, 0.7778], ["P", "2b", 0.25, 0.75, 0.751]], "relaxed_in": "r²SCAN", "starting_structure": "a calculated one from the Alexandria database"}, "values": {"mean_charges_e": {"Ca": 1.49, "Pt": -0.55, "As": 0.11, "P": 0.19}, "charges_of_unlike_sites_e": {"Pt1": -0.49, "Pt2": -0.41, "Pt3": -0.75}, "mean_basin_volumes_Å3": {"Ca": 13.3, "Pt": 22.3, "As": 16.9, "P": 13.1}}, "ground_state": {"method": "r²SCAN", "program": "our DFT code", "energy_above_hull_meV_per_atom": 58, "magnetic_order": "none"}, "run_times": {"this_property": ["Our DFT code, r²SCAN single point with Bader charges (20 atoms, 250 k-points): 45 s on 16 vCPUs (Intel Xeon)."]}}